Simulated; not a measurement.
{"formula": "HfVPd6", "space_group": "P6_3/mmc", "property": "relaxed structure and formation energy", "method": {"name": "r²SCAN", "program": "dft", "known_error": "On magnetic metals in our tests, it missed measured formation enthalpies by 0.08 eV per atom and volumes by 2% on average. Its competing phases and elements may have used any of our builds. Put on one zero, their energies agreed within 0.13 meV per atom in nine of ten, but about one magnetic run in fifty ended in another state."}, "notes": ["A learned potential took the relaxation's first steps, and DFT finished it. No distortion of lower symmetry was looked for, except any that an order of spins or orbitals brings, so the crystal may be unstable against one.", "The values with spin–orbit coupling rest on a further run, with no atom moved and the spins started along c. All the others leave it out.", "The hull is built from a list of measured and predicted phases of these elements, in the same method. Most of those were relaxed by a learned potential and then loosely by DFT, which in a few left the potential's cell as it was.", "In our tests the cohesive energies of 22 transition metals missed by 0.4 eV per atom on average, and a compound carries its elements' errors in proportion.", "The states at the Fermi level are averaged over about 0.1 eV.", "A label such as Pd1 counts that element's sites, in the structure's order.", "The formation energy is relative to hcp Hf, bcc V and fcc Pd (ferromagnetic in r²SCAN, unlike the real metal; the moments lower that metal by about 10 meV per Pd atom).", "Our list of phases has no other structure of this formula, so none was compared.", "r²SCAN can give a metal moments that are too large, or that the real one lacks, and can choose the wrong order."], "values": {"formation_energy_eV_per_atom": -0.578, "energy_above_hull_meV_per_atom": 1, "cohesive_energy_eV_per_atom": 5.03, "band_gap_eV": 0.0, "states_at_fermi_level_per_eV_per_atom": 0.35, "unenhanced_sommerfeld_coefficient_mJ_per_K2_per_mol_of_atoms": 0.83, "density_g_per_cm3": 11.86, "volume_Å3_per_atom": 15.19, "magnetic_order": "antiferromagnetic", "kind_of_order_is_decided_in_this_method": true, "net_moment_μB_per_formula_unit": 0.0, "formation_energy_with_spin_orbit_eV_per_atom": -0.577, "band_gap_with_spin_orbit_eV": 0.0, "states_at_fermi_level_with_spin_orbit_per_eV_per_atom": 0.35, "dimensions_of_bonding": 3, "is_polar": false, "nearest_neighbours_Å": {"Pd–Pd": 2.76, "V–Pd": 2.77, "Hf–Pd": 2.78}, "neighbours": {"Hf": "12 Pd at 2.78 Å [anticuboctahedron]", "V": "12 Pd (6 at 2.77 and 6 at 2.78 Å) [cuboctahedron]", "Pd1": "8 Pd at 2.78 Å, 2 V at 2.78 Å and 2 Hf at 2.78 Å [cuboctahedron]", "Pd2": "8 Pd (2 at 2.76, 4 at 2.78 and 2 at 2.80 Å), 2 V at 2.77 Å and 2 Hf at 2.78 Å [anticuboctahedron]"}, "shortest_distances_of_other_pairs_Å": {"Hf–V": 3.93}, "lowest_mixture_of_other_formulas": [{"formula": "HfPd3", "space_group": "P6_3/mmc", "share_of_atoms": 0.5, "formation_energy_eV_per_atom": -0.881, "structure_is_from": "the Materials Project"}, {"formula": "VPd3", "space_group": "I4/mmm", "share_of_atoms": 0.5, "formation_energy_eV_per_atom": -0.278, "structure_is_from": "the Materials Project"}], "energy_above_that_mixture_meV_per_atom": 1}, "structure": {"cell": {"a": 5.557, "c": 9.087}, "sites": [["Hf", "2c", "1/3", "2/3", 0.25], ["V", "2a", 0, 0, 0], ["Pd", "6g", 0.5, 0, 0], ["Pd", "6h", 0.8347, 0.6694, 0.25]], "relaxed_in": "r²SCAN", "before_relaxation": {"source": "a calculated one, made by putting other elements into a structure from the Materials Project or the Crystallography Open Database and relaxing it with the learned potential PET-OMat", "space_group": "P6_3/mmc", "cell": {"a": 5.592, "c": 9.163}, "sites": [["Hf", "2c", "1/3", "2/3", 0.25], ["V", "2a", 0, 0, 0], ["Pd", "6g", 0.5, 0, 0], ["Pd", "6h", 0.8347, 0.6694, 0.25]]}}, "run_times": {"relaxation_and_ground_state": ["The learned potential PET-OMat, first guess at the structure, which DFT may not use (16 atoms): 9 s on 4 vCPUs (AMD EPYC).", "r²SCAN single point (16 atoms, 48 k-points, spin-polarised): 34 s on 4 vCPUs (AMD EPYC).", "r²SCAN relaxation (16 atoms, 196 k-points, spin-polarised, 5 steps): 22 s on 16 vCPUs (AMD EPYC).", "r²SCAN single point, 12 runs: from 13 s (16 atoms, 245 k-points, light settings) to 13 min (32 atoms, 147 k-points, spin-polarised, light settings) on 4 vCPUs, summing to 29 min.", "r²SCAN single point with band energies (16 atoms, 486 k-points, bands at 131 k-points, spin-polarised): 5 s on one H100 GPU.", "r²SCAN single point with density of states (16 atoms, 108 k-points, 864-point k-mesh for the density of states, spin-polarised): 4 s on one H100 GPU.", "r²SCAN+SOC single point with density of states (16 atoms, 108 k-points, 864-point k-mesh for the density of states): 87 s on 16 vCPUs (AMD EPYC).", "Together these used 2.4 vCPU-hours and 9 s of an H100."]}}